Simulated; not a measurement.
{"formula": "CaAs2S4", "space_group": "P1", "property": "second-order optical susceptibility", "method": {"name": "r²SCAN perturbation theory to third order, for the electrons at low frequency with the ions held, on the structure from r²SCAN+rVV10", "program": "The DFT code, with our own scripts for the figures over directions", "known_error": "In our tests on CdTe, ZnGeP₂, GaAs and ZnO, whose gaps in r²SCAN are under 1.5 eV, the largest entries were 1.2, 1.2, 1.35 and 3.2 times those measured with infrared light (ZnO's by Zu et al., arXiv:2304.14532), and a smaller entry was far rougher."}, "notes": ["The response has local fields but no excitons, and keeps r²SCAN's own gap, which is about 1.5 eV on its k-mesh, though a mesh can miss the band edges.", "d is half of χ⁽²⁾, in Voigt's notation with x along a and y in the plane of a and b. Symmetry, and Kleinman's at low frequency, gives the entries that aren't listed, and all change sign in the inverted crystal.", "A powder's d is Kurtz and Perry's root mean square over orientations, which ignores phase matching. The largest d is a size, without its sign.", "The remaining notes are on the crystal's structure and ground state.", "The gap in r²SCAN+rVV10 is typically 20 to 30% too narrow, by our tests."], "structure": {"cell": {"a": 5.497, "b": 5.642, "c": 5.742, "alpha": 103.72, "beta": 107.04, "gamma": 91.25}, "sites": [["Ca", "1a", 0, 0, 0], ["As", "1a", 0.2275, 0.7159, 0.5678], ["As", "1a", 0.5769, 0.5596, 0.1315], ["S", "1a", 0.1615, 0.0894, 0.5517], ["S", "1a", 0.5259, 0.9359, 0.0791], ["S", "1a", 0.638, 0.6235, 0.5507], ["S", "1a", 0.9973, 0.5243, 0.1238]], "relaxed_in": "r²SCAN+rVV10", "starting_structure": "a calculated one from the Alexandria database"}, "values": {"powder_d_pm_per_V": 71.0, "largest_d_with_pump_and_harmonic_polarised_alike_pm_per_V": 158, "light_polarised_for_that_d": "at θ = 82° from z and φ = 178° from x", "d_pm_per_V": {"d11": -153, "d33": 46.4, "d31": 26.4, "d22": -18.2, "d13": 17.6, "d23": -6.71, "d14": -6.69, "d32": -6.67, "d12": -6.47, "d16": 3.24}, "refractive_indices_for_light_polarised": {"at θ = 81° from z and φ = 82° from x": 2.329, "at θ = 19° from z and φ = −160° from x": 2.73, "at θ = 73° from z and φ = −11° from x": 2.98}, "miller_ratio_pm_per_V": 0.291}, "ground_state": {"method": "r²SCAN+rVV10", "program": "dft", "energy_above_hull_meV_per_atom": 77, "magnetic_order": "none"}, "notes_on_the_results": {"notes": ["Miller's ratio is the powder's d over the cube of the mean linear susceptibility. The run bounds its own numerical error at 0.09 pm/V in an entry of d."]}, "run_times": {"this_property": ["r²SCAN DFPT Raman tensors and χ⁽²⁾ with their ground state (7 atoms, 80 k-points, 448-point k-mesh for the density and further k-points of its own for the field's response): 16 min on 16 vCPUs (Intel Xeon)."]}}